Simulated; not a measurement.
{"material": "amorphous As₂₄Sn₁₅Ge₇Te₅₄", "family": "selector and phase-change alloys", "design": {"base": "Te", "second": "Ge", "second_percent": 7, "third": "Sn", "third_percent": 15, "fourth": "As", "fourth_percent": 24}, "nominal_atomic_percent": {"As": 24.0, "Ge": 7.0, "Sn": 15.0, "Te": 54.0}, "method": "One cell of this glass, which learned potentials quenched from the melt and DFT then relaxed. One cell's values scatter about the glass's. The melts were cooled under a load, which was chosen to bring six trial glasses near their measured densities. So fast a quench leaves more disorder than a real glass has, and the composition may really crystallise or unmix. VASP then calculated the cells in r²SCAN+rVV10 at one k-point, without spin. A cell counts as relaxed if no force is over 0.15 eV/Å. A learned potential proposes how the ions follow a strain or a field, and directions in which it slides are pinned. That can leave one cell's modulus a fifth too high. The moduli are Voigt's averages, an upper bound. Neighbours are counted within 0.4 Å of the sum of their covalent radii but not across four-membered rings, and their means are over the atoms. The mean bond length averages each kind of bond's median. The formation energy is from the elements' crystals and molecules, whose runs had their own cutoff and k-meshes, with no correction. The electrons' responses are plain r²SCAN's. The spectrum is of independent electrons on a finer mesh, with the empty bands raised by HSE06's shift. Tauc's line is fitted where α is 100,000 to 400,000 per cm. The index is at 1550 nm, from that spectrum alone. The index leaves out the defects' absorption, below the Tauc gap or under 0.25 eV in r²SCAN. A nearly gapless cell's index can be a fifth from the others'.", "check_against_measurements": {"summary": "Against measurements on chalcogenide films and glasses, this method's mean error, and its root-mean-square error in a change, were: density 3% low and 4% (32 cases, and 1 with no value); Young's modulus 14% low and 20% (32 cases); index 7% high and 11% (18 cases); dielectric constant κ 4% high and 24% (8 cases, and 2 with no value); Tauc gap 22% low and 29% (27 cases). Over amorphous materials of all sorts, they were 1% high and 2% for 50 bond lengths, and 1% high and 13% for 53 coordination numbers. Between like materials the Tauc gap did no better than predicting no change. There were too few cases to judge dielectric constant κ. No formation energy or thermal conductivity was compared.", "properties": {"density": {"bar": "met", "least_change_taken_as_resolved": "10%"}, "Young's modulus": {"bar": "missed, with an error in a change of 20%, against a bar of 13% and 44% for predicting no change", "least_change_taken_as_resolved": "22%"}, "refractive index": {"bar": "missed, with an error in a change of 11%, against a bar of 3.5% and 22% for predicting no change", "least_change_taken_as_resolved": "13%"}, "mean bond length": {"bar": "missed, with an error in a change of 2.7% among films, against a bar of 2% and 22% for predicting no change", "least_change_taken_as_resolved": "4%"}, "mean coordination number": {"bar": "missed, with an error in a change of 13% (15% among films), against a bar of 10% and 69% for predicting no change", "least_change_taken_as_resolved": "17%"}}, "failed": {"Tauc gap, between like materials": "an error in a change of 29%, against a bar of 9% and 24% for predicting no change"}}, "doubts": ["Its gap in r²SCAN is under 0.25 eV on the spectrum's finer mesh, and defect levels often inflate such a cell's ε∞, which here is 20.4."], "atoms_in_the_cell": {"As": 24, "Ge": 7, "Sn": 15, "Te": 54}, "density_g_per_cm3": 5.677, "youngs_modulus_gpa": 27.563, "mean_coordination": 2.72, "mean_bond_length_angstrom": 2.763, "formation_energy_ev_per_atom": 0.011, "refractive_index": 5.094, "tauc_gap_ev": 0.405, "bulk_modulus_gpa": 19.811, "shear_modulus_gpa": 10.868, "electronic_dielectric_constant": 20.353, "hse06_gap_between_levels_at_gamma_ev": 0.587, "failures": [], "structure_from_the_learned_potential": {"cubic_cell_side_angstrom": 14.667, "positions_angstrom": {"As": [[13.229, 14.174, 11.976], [10.165, 10.522, 14.606], [5.646, 0.392, 10.537], [5.984, 11.731, 8.011], [14.383, 2.706, 9.699], [10.99, 1.101, 9.657], [10.04, 11.882, 6.515], [11.203, 8.592, 6.173], [8.88, 10.25, 12.512], [14.07, 6.416, 6.818], [6.513, 4.496, 1.013], [7.52, 6.912, 9.788], [2.681, 13.092, 0.512], [6.644, 4.72, 10.453], [5.575, 1.01, 14.577], [2.75, 11.18, 2.091], [10.052, 8.146, 11.901], [11.063, 13.326, 12.941], [11.734, 8.884, 13.623], [8.602, 6.425, 7.68], [8.723, 8.585, 6.474], [3.998, 0.19, 1.715], [6.707, 5.656, 6.268], [10.425, 11.688, 11.152]], "Ge": [[2.354, 9.678, 6.848], [13.267, 2.997, 1.234], [0.517, 13.772, 3.719], [5.853, 13.351, 2.366], [9.705, 0.273, 11.655], [5.44, 5.782, 2.861], [2.08, 8.642, 10.607]], "Sn": [[10.501, 4.146, 7.155], [3.445, 2.666, 10.994], [5.039, 7.633, 8.931], [10.992, 6.763, 0.639], [12.846, 10.21, 11.261], [10.766, 14.616, 4.212], [1.21, 8.265, 14.348], [2.492, 3.126, 2.023], [6.743, 1.867, 7.613], [2.61, 11.425, 10.89], [6.201, 11.779, 13.222], [0.883, 5.083, 13.834], [9.518, 2.42, 0.788], [2.176, 6.932, 3.571], [13.732, 1.57, 6.65]], "Te": [[13.163, 13.101, 5.179], [7.688, 13.595, 0.495], [4.945, 1.663, 4.967], [9.836, 4.745, 2.314], [0.883, 1.646, 4.293], [11.294, 8.016, 8.891], [1.215, 11.765, 7.911], [5.346, 10.829, 2.053], [14.505, 7.833, 11.749], [4.402, 3.665, 14.275], [3.202, 10.169, 13.546], [12.874, 7.996, 2.656], [12.624, 13.718, 9.444], [0.147, 13.552, 1.176], [12.339, 2.621, 11.381], [10.863, 9.954, 3.399], [3.762, 4.911, 4.736], [0.302, 5.232, 2.458], [4.869, 10.157, 6.191], [8.319, 11.405, 4.575], [13.945, 10.001, 1.024], [4.263, 13.811, 8.625], [11.538, 6.194, 5.193], [2.755, 12.618, 4.331], [0.738, 4.209, 6.604], [11.697, 0.73, 0.923], [1.919, 7.457, 8.168], [3.986, 7.484, 1.504], [12.832, 5.703, 9.002], [9.582, 14.369, 7.092], [13.569, 10.152, 8.446], [7.109, 7.276, 4.196], [8.052, 3.522, 5.497], [12.605, 4.796, 13.88], [8.922, 10.338, 8.46], [11.861, 2.606, 4.747], [5.431, 10.346, 10.19], [4.224, 14.067, 12.542], [0.958, 9.183, 4.69], [8.756, 8.91, 1.559], [4.801, 3.984, 8.596], [14.599, 11.975, 12.575], [8.714, 2.455, 12.759], [6.729, 13.917, 4.776], [1.401, 0.741, 10.154], [6.978, 2.152, 2.157], [3.883, 6.922, 11.543], [7.773, 13.329, 10.796], [8.748, 6.264, 13.205], [6.732, 7.822, 14.251], [8.642, 3.239, 9.594], [0.775, 2.191, 14.401], [1.281, 4.622, 10.751], [2.744, 0.864, 6.406]]}}, "structure_relaxed_by_dft": {"cubic_cell_side_angstrom": 14.753, "positions_angstrom": {"As": [[13.299, 14.234, 12.046], [10.234, 10.616, 14.618], [5.696, 0.424, 10.65], [6.023, 11.692, 8.138], [14.398, 2.859, 9.784], [11.078, 1.073, 9.702], [10.079, 11.976, 6.636], [11.206, 8.634, 6.153], [8.978, 10.252, 12.5], [14.21, 6.426, 7.02], [6.59, 4.548, 0.92], [7.526, 6.984, 9.876], [2.748, 13.163, 0.492], [6.674, 4.757, 10.461], [5.557, 1.097, 14.685], [2.791, 11.261, 2.086], [10.198, 8.154, 11.88], [11.101, 13.387, 13.011], [11.801, 8.953, 13.678], [8.643, 6.501, 7.746], [8.714, 8.663, 6.523], [4.033, 0.156, 1.753], [6.77, 5.737, 6.227], [10.547, 11.753, 11.169]], "Ge": [[2.363, 9.612, 6.876], [13.201, 3.081, 1.28], [0.515, 13.736, 3.804], [5.952, 13.43, 2.334], [9.754, 0.253, 11.696], [5.548, 5.919, 2.78], [2.046, 8.665, 10.708]], "Sn": [[10.595, 4.21, 7.091], [3.448, 2.66, 10.843], [5.032, 7.693, 9.026], [11.074, 6.761, 0.671], [12.898, 10.233, 11.436], [10.848, 14.668, 4.283], [1.172, 8.428, 14.488], [2.507, 3.074, 2.178], [6.812, 1.959, 7.64], [2.598, 11.497, 10.948], [6.296, 12.007, 13.328], [0.882, 5.103, 14.146], [9.529, 2.362, 0.777], [2.185, 6.927, 3.507], [13.867, 1.748, 6.883]], "Te": [[13.19, 12.958, 5.106], [7.835, 13.701, 0.539], [5.034, 1.645, 4.99], [9.828, 4.749, 2.287], [0.826, 1.54, 4.39], [11.306, 8.085, 8.914], [1.2, 11.739, 7.847], [5.389, 10.912, 2.024], [14.574, 7.826, 11.925], [4.408, 3.629, 14.382], [3.27, 10.153, 13.522], [12.934, 8.181, 2.594], [12.69, 13.734, 9.528], [0.242, 13.591, 1.216], [12.418, 2.501, 11.521], [10.755, 10.043, 3.465], [3.879, 5.02, 4.683], [0.281, 5.137, 2.54], [4.934, 10.14, 6.295], [8.365, 11.436, 4.671], [13.815, 10.198, 0.868], [4.385, 13.968, 8.673], [11.526, 6.265, 5.114], [2.829, 12.663, 4.357], [0.824, 4.245, 6.687], [11.744, 0.704, 1.056], [1.935, 7.38, 8.243], [3.972, 7.539, 1.435], [12.837, 5.681, 9.12], [9.616, 14.439, 7.232], [13.665, 10.182, 8.618], [7.226, 7.394, 4.188], [8.131, 3.611, 5.48], [12.672, 4.898, 13.898], [8.959, 10.411, 8.552], [11.969, 2.573, 4.846], [5.407, 10.395, 10.33], [4.225, 14.194, 12.632], [0.94, 9.139, 4.709], [8.807, 9.05, 1.481], [4.868, 4.12, 8.544], [14.679, 12.021, 12.654], [8.774, 2.457, 12.825], [6.777, 14.074, 4.761], [1.379, 0.84, 9.838], [6.974, 2.235, 2.155], [3.824, 6.857, 11.586], [7.779, 13.395, 10.847], [8.951, 6.293, 13.268], [6.859, 7.786, 14.195], [8.727, 3.338, 9.63], [0.658, 2.197, 14.666], [1.331, 4.656, 10.914], [2.782, 0.923, 6.437]]}}, "run_times": ["melt and quench on a learned NEP in LAMMPS, and an anneal on PET-MAD-S 1.6, 6 runs (100 atoms): 681 to 768 s each on 4 vCPUs (Intel Xeon).", "r²SCAN+rVV10 relaxation in VASP, 6 runs (100 atoms): 484 to 1,452 s each on 16 vCPUs (AMD EPYC, Intel Xeon).", "r²SCAN response to a field in VASP, 2 runs (100 atoms): 4,177 to 4,696 s each on 16 vCPUs (AMD EPYC).", "r²SCAN+rVV10 force constants in VASP, 2 runs (100 atoms): 751 to 868 s each on 16 vCPUs (AMD EPYC, Intel Xeon).", "r²SCAN+rVV10 elastic constants in VASP, 6 runs (100 atoms): 696 to 1,954 s each on 16 vCPUs (AMD EPYC, Intel Xeon).", "HSE06 levels in VASP, 4 runs (100 atoms): 195 to 639 s each on 16 vCPUs (AMD EPYC, Intel Xeon).", "r²SCAN optical spectrum in VASP, 4 runs (100 atoms): 714 to 945 s each on 16 vCPUs (AMD EPYC).", "r²SCAN response to a field in VASP, with no result, 2 runs: 104 to 146 s each on 16 vCPUs (AMD EPYC)."]}